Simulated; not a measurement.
{"formula": "Ba3Mg2", "space_group": "P4/mmm", "property": "Bader charges", "method": {"name": "r²SCAN, with Bader's analysis of the density", "program": "our DFT code", "known_error": "In our tests on over 100 crystals, our DFT code's and VASP's mean charges of an element differed by 0.01 e in the median, and by about 0.3 e at most, in perchlorates, where our DFT code's match a calculation with all the electrons."}, "notes": ["Sites are numbered by element in the order of the structure's list, and are given only where an element's atoms differ by 0.05 e or more.", "A Bader charge is not an oxidation state: in a salt it's usually smaller, and in an alloy it also counts how the atoms share the space.", "Our own script averages the atoms' charges, and gives any maximum of the density on a bond between two like atoms of a non-metal or metalloid to those atoms."], "caution": "Some of these results are doubtful; see the notes after them.", "values": {"mean_charges_e": null}, "structure": {"cell": {"a": 4.392, "c": 24.481}, "sites": [["Ba", "1a", 0, 0, 0], ["Ba", "1d", 0.5, 0.5, 0.5], ["Ba", "2g", 0, 0, 0.1788], ["Ba", "2g", 0, 0, 0.3556], ["Mg", "2h", 0.5, 0.5, 0.0883], ["Mg", "2h", 0.5, 0.5, 0.2676]], "relaxed_in": "r²SCAN", "starting_structure": "a calculated one from the Alexandria database"}, "ground_state": {"method": "r²SCAN", "program": "our DFT code", "energy_above_hull_meV_per_atom": 16, "magnetic_order": "ferromagnetic", "kind_of_order_is_decided_in_this_method": false}, "notes_on_the_results": {"notes": ["A run for this analysis departs from the ground state's: a moment differs by 0.16 μB. So one of the two isn't converged, or they are in different states. For that reason its figures, which follow, don't count as the crystal's values.", "Bader charges, in e, as each element's mean: Ba +0.68 and Mg −1.02.", "Where an element's atoms differ, their charges by site are: Ba1 +0.90, Ba2 −0.06, Ba3 +0.92, Ba4 +0.69, Mg1 −0.91 and Mg2 −1.12.", "The atoms' regions have mean volumes, in Å³, of: Ba 45.4 and Mg 50.0.", "The remaining notes are on the crystal's structure and ground state.", "The magnetic order is undecided, since no order with opposed spins was tried. DFT often gives a metal weak moments that the real one lacks, so this one's may not be real."]}, "run_times": {"this_property": ["Our DFT code, r²SCAN single point with Bader charges, 2 runs (10 atoms, 196 k-points, spin-polarised): 58 to 70 s each on 16 vCPUs (AMD EPYC)."]}}